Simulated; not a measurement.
{"formula": "MgZnSi2As4", "space_group": "I-4", "property": "Seebeck coefficient against doping and temperature", "of": {"carriers": "holes"}, "method": {"name": "Boltzmann equation at a constant relaxation time, on HSE06's bands with spin–orbit coupling, as our own script fitted them to its levels and r²SCAN's", "program": "The DFT code and BoltzTraP2 26.3.1"}, "notes": ["BoltzTraP2 interpolated the bands from 314 k-points that symmetry leaves distinct, and misses further points near the edges by about 2 meV.", "Each mass is that of one parabolic band with as many holes and the same conductivity or Seebeck coefficient.", "The values without an axis are for grains of all orientations side by side.", "While one sign of carrier conducts, the coefficient depends on how the relaxation time changes with energy, and not on its length. The second set of values has scattering in proportion to the density of states, which in doped crystals missed measurements by more, nearly always falling short, and sometimes had the wrong sign.", "Doping only moves the Fermi level in the static crystal's bands, which is crude at 10²¹ per cm³. Phonon drag and polarons are left out, and whether the crystal can be so doped or so heated isn't calculated.", "The remaining notes are on the crystal's structure and ground state.", "The gap in r²SCAN is typically 20 to 30% too narrow, by our tests."], "caution": "Some of these results are doubtful; see the notes after them.", "values": {"net_doping_per_cm3": [1e+18, 1e+19, 1e+20, 1e+21], "seebeck_coefficient_microvolt_per_K": {"300 K": [392, 220, 116, 47], "600 K": [562, 369, 207, 93], "900 K": [656, 459, 275, 130]}, "seebeck_coefficient_with_scattering_by_density_of_states_microvolt_per_K": {"300 K": [282, 110, 33, 9], "600 K": [418, 228, 86, 20], "900 K": [510, 314, 143, 37]}, "seebeck_coefficient_by_axis_microvolt_per_K": {"a": {"300 K": [414, 238, 118, 47], "600 K": [571, 377, 208, 92], "900 K": [658, 462, 275, 128]}, "c": {"300 K": [365, 195, 111, 49], "600 K": [546, 356, 205, 94], "900 K": [652, 456, 275, 131]}}, "conductivity_over_relaxation_time_1e18_per_ohm_m_s": {"300 K": [0.07, 0.65, 5.3, 41], "600 K": [0.054, 0.54, 4.9, 39], "900 K": [0.046, 0.46, 4.4, 35]}, "conductivity_over_relaxation_time_by_axis_1e18_per_ohm_m_s": {"a": {"300 K": [0.058, 0.56, 5.2, 39], "600 K": [0.051, 0.5, 4.8, 37], "900 K": [0.044, 0.44, 4.2, 34]}, "c": {"300 K": [0.096, 0.82, 5.4, 45], "600 K": [0.062, 0.6, 5.2, 42], "900 K": [0.05, 0.49, 4.6, 38]}}, "undoped_seebeck_coefficient_microvolt_per_K": {"900 K": -280}, "undoped_seebeck_coefficient_with_scattering_by_density_of_states_microvolt_per_K": {"900 K": -456}, "undoped_seebeck_coefficient_by_axis_microvolt_per_K": {"a": {"900 K": -351}, "c": {"900 K": -117}}, "undoped_conductivity_over_relaxation_time_1e18_per_ohm_m_s": {"900 K": 9.5e-05}, "undoped_conductivity_over_relaxation_time_by_axis_1e18_per_ohm_m_s": {"a": {"900 K": 9.9e-05}, "c": {"900 K": 8.7e-05}}, "undoped_carriers_of_each_sign_per_cm3": {"900 K": 790000000000000.0}, "fermi_level_below_the_valence_band_top_eV": {"300 K": [-0.05, 0.02, 0.13, 0.33], "600 K": [-0.17, -0.05, 0.09, 0.31], "900 K": [-0.34, -0.16, 0.03, 0.28]}, "conductivity_mass_in_electron_masses": {"300 K": [0.4, 0.43, 0.53, 0.69], "600 K": [0.52, 0.53, 0.57, 0.73], "900 K": [0.61, 0.62, 0.65, 0.8]}, "seebeck_mass_in_electron_masses": {"300 K": [0.45, 0.53, 0.93, 1.6], "600 K": [0.85, 0.88, 1.1, 1.6], "900 K": [1.2, 1.2, 1.3, 1.7]}, "highest_power_factor_over_relaxation_time_1e10_W_per_m_K2_s": {"300 K": 9.3, "600 K": 33, "900 K": 59}, "doping_at_that_power_factor_per_cm3": {"300 K": 5e+20, "600 K": 1e+21, "900 K": 1e+21}, "seebeck_coefficient_at_that_power_factor_microvolt_per_K": {"300 K": 66, "600 K": 93, "900 K": 130}, "with_a_coefficient_of_at_least_100_microvolt_per_K": {"highest_power_factor_over_relaxation_time_1e10_W_per_m_K2_s": {"300 K": 8.1, "600 K": 33}, "doping_at_that_power_factor_per_cm3": {"300 K": 2e+20, "600 K": 8e+20}, "seebeck_coefficient_at_that_power_factor_microvolt_per_K": {"300 K": 100, "600 K": 102}}, "gap_of_these_bands_eV": 1.75}, "structure": {"cell": {"a": 5.742, "c": 10.893}, "sites": [["Mg", "2a", 0, 0, 0], ["Zn", "2c", 0, 0.5, 0.25], ["Si", "2b", 0, 0, 0.5], ["Si", "2d", 0, 0.5, 0.75], ["As", "8g", 0.2253, 0.2425, 0.6282]], "relaxed_in": "r²SCAN", "starting_structure": "a calculated one from the Open Quantum Materials Database"}, "ground_state": {"method": "r²SCAN", "program": "dft", "energy_above_hull_meV_per_atom": 14, "magnetic_order": "none"}, "notes_on_the_results": {"notes": ["The bands are r²SCAN's, corrected by a fit to HSE06's own levels at 42 k-points. Near the edges the fit misses a point that is left out of it by about 1 meV, on average.", "The bands have a gap of 1.75 eV, against a gap of 1.44 eV in r²SCAN with spin–orbit coupling.", "Within 0.3 eV of their top, the valence bands have maxima at Γ (one valley) and at Γ (one valley, 0.14 eV lower).", "The undoped values hang on the gap, and the coefficient above all on the assumption that electrons and holes have the same relaxation time. At 900 K they hold only for a perfect crystal, since a real one's defects can outnumber so few carriers. At 900 K the coefficient can be tens of μV/K off, since the sums count no state over 18 kT from the Fermi level. At 300 and 600 K the gap is too wide for the sums to give them.", "The highest power factor is sought among the dopings of 10¹⁷ to 10²¹ per cm³ that give the coefficient the carriers' own sign, and leave the Fermi level within 0.5 eV of the gap. At 600 and 900 K it is still rising at one of those limits. At 300 and 600 K its coefficient is under 100 μV/K in size, so the carriers' own conduction of heat would leave a poor thermoelectric."], "on_the_method": {"known_error": "In our only tests with gaps over 1 eV in r²SCAN, on three oxides and TiCoSb, whose gaps reach 2.2 eV, it fell short of all 14 measured coefficients, typically by a third."}}, "run_times": {"this_property": ["r²SCAN+SOC single point with band energies, 5 runs (8 atoms, 4×4×4 k-mesh): from 13 s (bands at 20 k-points) to 45 s (bands at 137 k-points) on 16 vCPUs (AMD EPYC), summing to 2.2 min.", "r²SCAN+SOC single point with band energies (8 atoms, 4×4×4 k-mesh, bands at 6 k-points): 32 s on 4 vCPUs (AMD EPYC).", "Gaussian-process model of a hybrid's correction to the bands, 3 runs: 1 to 2 s each on 4 vCPUs (Intel Xeon), summing to 5 s.", "HSE06+SOC single point with band energies, 2 runs (8 atoms, 3×3×3 k-mesh, light settings): 2.1 min (bands at 16 k-points) and 3.3 min (bands at 20 k-points) on 16 vCPUs (AMD EPYC).", "BoltzTraP2, band interpolation and Boltzmann transport (8 atoms, 16 bands, 314 irreducible k-points): 15 s on 4 vCPUs (Intel Xeon).", "BoltzTraP2, band interpolation and search for valleys (8 atoms, 16 bands, 314 irreducible k-points): 13 s on 4 vCPUs (Intel Xeon).", "Together these used 2.1 vCPU-hours."]}}